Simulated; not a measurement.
{"formula": "KNi(N2HS2)(CN)2", "space_group": "P2_1/c", "property": "magnetic ground state among collinear orders", "method": {"name": "r²SCAN+rVV10", "program": "dft", "known_error": "On insulators without a U in our tests, it told rightly whether a magnet has a net moment or is an antiferromagnet in 124 of 135, missed measured ordered moments by 0.4 μB on average, and gave an order to 9 of 22 that really have none. Its competing phases and elements may have used any of our builds. Put on one zero, their energies agreed within 0.13 meV per atom in nine of ten, but about one magnetic run in fifty ended in another state."}, "notes": ["The gap in r²SCAN+rVV10 is typically 20 to 30% too narrow, by our tests."], "structure": {"cell": {"a": 4.007, "b": 18.008, "c": 10.361, "beta": 95.07}, "sites": [["K", "4e", 0.2208, 0.0703, 0.1426], ["Ni", "4e", 0.2984, 0.1203, 0.701], ["C", "4e", 0.256, 0.02, 0.6715], ["C", "4e", 0.4604, 0.5996, 0.6474], ["N", "4e", 0.0426, 0.1436, 0.5503], ["N", "4e", 0.1291, 0.2232, 0.1205], ["N", "4e", 0.2322, 0.5444, 0.1623], ["N", "4e", 0.3135, 0.5826, 0.5494], ["H", "4e", 0.062, 0.6069, 0.018], ["S", "4e", 0.0482, 0.7277, 0.9878], ["S", "4e", 0.3519, 0.2351, 0.7428]], "relaxed_in": "r²SCAN+rVV10", "starting_structure": "a calculated one from the Materials Cloud three-dimensional crystals database, as copied in the data set Massive Atomic Diversity"}, "values": {"magnetic_order": "none", "kind_of_order_is_decided_in_this_method": true, "net_moment_μB_per_formula_unit": 0.0}, "ground_state": {"method": "r²SCAN+rVV10", "program": "dft", "energy_above_hull_meV_per_atom": 331}, "notes_on_the_results": {"notes": ["No moments survive from a start with parallel spins."]}}